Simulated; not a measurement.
{"formula": "Ba5Al5P", "space_group": "P-6m2", "property": "plasma frequency and Fermi velocity", "method": {"name": "r²SCAN", "program": "The DFT code and BoltzTraP2 26.3.1", "known_error": "In our tests on 28 metals, its plasma frequencies missed the measured ones by 13% in the median and were mostly too high, most of all in the magnets Fe and FeSn, at 1.7 and 2.6 times the measured."}, "notes": ["BoltzTraP2 interpolated the bands from 364 irreducible k-points. The sums over the Fermi surface are at 300 K, without spin–orbit coupling. The plasma frequency is Drude's, unscreened. All electrons are taken to have one mean free path λ, which isn't calculated. Correlations that make electrons heavier are left out."], "caution": "Some of these results are doubtful; see the notes after them.", "structure": {"cell": {"a": 5.949, "c": 11}, "sites": [["Ba", "1a", 0, 0, 0], ["Ba", "2h", "1/3", "2/3", 0.3115], ["Ba", "2i", "2/3", "1/3", 0.21], ["Al", "2g", 0, 0, 0.3184], ["Al", "3k", 0.8235, 0.1765, 0.5], ["P", "1c", "1/3", "2/3", 0]], "relaxed_in": "r²SCAN", "starting_structure": "a calculated one, made by putting other elements into a structure from the Materials Project or the Crystallography Open Database and relaxing it with the learned potential PET-OMat"}, "values": {"plasma_frequency_eV": 0.89, "rms_fermi_velocity_1e5_m_per_s": 2.3, "resistivity_times_mean_free_path_1e-16_ohm_m2": 152, "lowest_plasma_frequency_eV": 0.77, "highest_plasma_frequency_eV": 0.94, "resistivity_times_mean_free_path_along_best_axis_1e-16_ohm_m2": 141, "resistivity_times_mean_free_path_along_worst_axis_1e-16_ohm_m2": 179}, "ground_state": {"method": "r²SCAN", "program": "dft", "energy_above_hull_meV_per_atom": 40, "magnetic_order": "none"}, "notes_on_the_results": {"notes": ["The plasma frequency is 0.94 eV in the ab plane and 0.77 along c, with a root mean square of 0.89. On their own k-mesh, these sums have 0.17 states per eV and atom at the Fermi level.", "The resistivity times λ is 141 × 10⁻¹⁶ Ω m² in the ab plane and 179 along c, with a harmonic mean of 152.", "In this method it has few carriers, whose number rests on a slight overlap of the bands, so these figures are only rough."]}, "run_times": {"this_property": ["r²SCAN single point with band energies (11 atoms, 196 k-points, bands at 30 k-points): 20 s on 4 vCPUs (AMD EPYC).", "r²SCAN single point with band energies, 6 runs (11 atoms, 196 k-points): from 8 s (bands at 64 k-points) to 24 s (bands at 320 k-points) on 16 vCPUs (AMD EPYC), summing to 1.8 min.", "BoltzTraP2, band interpolation and Boltzmann transport, 4 runs (11 atoms, 5 bands): from 2 s (30 irreducible k-points) to 4 s (364 irreducible k-points) on 4 vCPUs (AMD EPYC), summing to 11 s.", "Together these used 30 vCPU-minutes."]}}